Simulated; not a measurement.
{"formula": "Rh5Ga4Sn", "space_group": "P4/mmm", "property": "electric field gradients and quadrupole couplings", "method": {"name": "r²SCAN", "program": "dft", "known_error": "In our tests on 74 crystals, 83 quadrupole couplings of various elements lay typically 10% from the measured ones, and within 25% four times in five, though small ones can be far off."}, "notes": ["The gradients are for atoms at rest. Vzz is the tensor's principal value of largest size. A coupling is the size of eQVzz/h, for the isotope's tabulated quadrupole moment Q (Stone, IAEA, INDC(NDS)-0833, 2021). A site's number counts its element's sites in the structure's order.", "Spin–orbit coupling is left out, which can move the gradients at and beside Sn. In our tests it moved some heavy elements' by next to nothing, and Bi's in Bi₂Se₃ by over half."], "caution": "Some of these results are doubtful; see the notes after them.", "values": {"sites": {"Rh1": {"Vzz_1e21_V_per_m2": -0.35, "asymmetry": 0.0}, "Rh2": {"Vzz_1e21_V_per_m2": -0.27, "asymmetry": 0.0}, "Rh3": {"Vzz_1e21_V_per_m2": null}, "Ga1": {"Vzz_1e21_V_per_m2": -0.08, "asymmetry": 0.0, "Vzz_axis": "along c", "isotope": "69Ga", "quadrupole_coupling_size_MHz": 0.327, "highest_NQR_line_MHz": 0.163}, "Ga2": {"Vzz_1e21_V_per_m2": -0.28, "asymmetry": 0.0, "Vzz_axis": "along c", "isotope": "69Ga", "quadrupole_coupling_size_MHz": 1.18, "highest_NQR_line_MHz": 0.588}, "Sn": {"Vzz_1e21_V_per_m2": -11.4, "asymmetry": 0.0}}}, "structure": {"cell": {"a": 2.997, "c": 15.841}, "sites": [["Rh", "1a", 0, 0, 0], ["Rh", "2g", 0, 0, 0.1893], ["Rh", "2g", 0, 0, 0.3815], ["Ga", "2h", 0.5, 0.5, 0.0955], ["Ga", "2h", 0.5, 0.5, 0.2873], ["Sn", "1d", 0.5, 0.5, 0.5]], "relaxed_in": "r²SCAN", "starting_structure": "a calculated one from the Alexandria database"}, "ground_state": {"method": "r²SCAN", "program": "dft", "energy_above_hull_meV_per_atom": 44, "magnetic_order": "none"}, "notes_on_the_results": {"notes": ["In 10²¹ V/m², Vzz comes out as +0.3 (asymmetry 0.00) at Rh3. That isn't given as a value, since it changes much with the k-points.", "At Ga1, a coarser mesh of k-points changes the gradient by 14%.", "At Ga2, a coarser mesh of k-points changes the gradient by 6%.", "By Löwdin's projections, Ga1's p orbital along the axis of Vzz holds 0.72 electrons, and the two across it 0.72 each on average; Ga2's p orbital along the axis of Vzz holds 0.73 electrons, and the two across it 0.72 each on average. These counts move charge from anions to cations, so they compare only between sites with like neighbours, and to about 0.03 electron. In our tests an imbalance of under 0.2 electron followed the gradient poorly.", "At Rh1, Rh2 and Sn, a coarser mesh of k-points may change the gradient by up to a quarter, or by 0.04 × 10²¹ V/m² where it is small."]}, "run_times": {"this_property": ["r²SCAN single point with electric field gradients (10 atoms, 2,888 k-points): 17 s on 16 vCPUs (AMD EPYC).", "r²SCAN single point with electric field gradients (10 atoms, 1,350 k-points): 42 s on 4 vCPUs (AMD EPYC).", "r²SCAN single point (10 atoms, 676 k-points): 34 s on 4 vCPUs (AMD EPYC).", "Together these used 9.6 vCPU-minutes."]}}